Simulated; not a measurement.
{"formula": "La5ZnIn4", "space_group": "P4/mmm", "property": "plasma frequency and Fermi velocity", "method": {"name": "r²SCAN", "program": "The DFT code and BoltzTraP2 26.3.1", "known_error": "In our tests on 28 metals, its plasma frequencies missed the measured ones by 13% in the median and were mostly too high, most of all in the magnets Fe and FeSn, at 1.7 and 2.6 times the measured."}, "notes": ["BoltzTraP2 interpolated the bands from 497 irreducible k-points. The sums over the Fermi surface are at 300 K, without spin–orbit coupling. The plasma frequency is Drude's, unscreened. All electrons are taken to have one mean free path λ, which isn't calculated. Correlations that make electrons heavier are left out.", "These are the figures of the magnetic order that is given, and can change much with that order."], "caution": "The crystal's structure or ground state is in some doubt; see the notes after the results.", "values": {"plasma_frequency_eV": 3.05, "rms_fermi_velocity_1e5_m_per_s": 4.31, "resistivity_times_mean_free_path_1e-16_ohm_m2": 29.6, "lowest_plasma_frequency_eV": 2.85, "highest_plasma_frequency_eV": 3.15, "resistivity_times_mean_free_path_along_best_axis_1e-16_ohm_m2": 27.8, "resistivity_times_mean_free_path_along_worst_axis_1e-16_ohm_m2": 34.0, "spin_polarisation_of_current_percent": 1}, "structure": {"cell": {"a": 3.831, "c": 20.495}, "sites": [["La", "1a", 0, 0, 0], ["La", "2g", 0, 0, 0.2069], ["La", "2g", 0, 0, 0.4129], ["Zn", "1d", 0.5, 0.5, 0.5], ["In", "2h", 0.5, 0.5, 0.1038], ["In", "2h", 0.5, 0.5, 0.3113]], "relaxed_in": "r²SCAN", "starting_structure": "a calculated one from the Alexandria database"}, "ground_state": {"method": "r²SCAN", "program": "dft", "energy_above_hull_meV_per_atom": 18, "magnetic_order": "ferrimagnetic", "kind_of_order_is_decided_in_this_method": false}, "notes_on_the_results": {"notes": ["The plasma frequency is 3.15 eV in the ab plane and 2.85 along c, with a root mean square of 3.05.", "The resistivity times λ is 27.8 × 10⁻¹⁶ Ω m² in the ab plane and 34.0 along c, with a harmonic mean of 29.6.", "The mean plasma frequency is 2.15 eV for the spin of the positive moments and 2.17 eV for the spin of the negative moments, which add in squares. In these sums the two spins have 0.27 and 0.31 states per eV and atom, with root-mean-square velocities of 4.46 and 4.17 × 10⁵ m/s. With one relaxation time, the current's spin polarisation is 1%, in favour of the spin of the negative moments.", "The remaining notes are on the crystal's structure and ground state.", "The magnetic order is undecided, since the lowest states are too close to rank with confidence. DFT often gives a metal weak moments that the real one lacks, so this one's may not be real."]}, "run_times": {"this_property": ["r²SCAN single point with band energies, 7 runs (10 atoms, 324 k-points, spin-polarised): from 28 s (bands at 44 k-points) to 66 s (bands at 320 k-points) on 16 vCPUs (AMD EPYC), summing to 5.7 min.", "BoltzTraP2, band interpolation and Boltzmann transport, 4 runs (10 atoms, 20 bands): from 11 s (44 irreducible k-points) to 15 s (200 irreducible k-points) on 4 vCPUs (AMD EPYC), summing to 55 s.", "Together these used 95 vCPU-minutes."]}}